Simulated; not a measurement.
{"material": "TaRh₃ on c-BN(001)", "family": "contacts to nitride semiconductors", "design": {"semiconductor": "c-BN", "face": "(001)", "contact": "TaRh3"}, "name": "TaRh₃ on c-BN(001)", "semiconductor": "c-BN", "semiconductor_face": "(001)", "contact": "TaRh3", "contact_structure": "relaxed from COD 1537859", "contact_space_group": "Pm-3m", "spin": "none, so any magnetic order is left out", "terminating_element": null, "segregated_element": null, "method": "Periodic cells of alternating semiconductor and contact, each with two interfaces and its own orientation of the contact, which takes the strain. The learned potential PET-MAD chose each cell's endings and arrangement. Our DFT code then relaxed all but the semiconductor's middle in r²SCAN (PAW, 480 eV). A barrier joins r²SCAN's Fermi level to the bulk's HSE06 band edges through the electrostatic potential in that middle, with spin–orbit coupling in the valence edge. It and the interface energy are means of the cell's two interfaces. The interface energy is against the bulk semiconductor and the strained contact, whose strain energy is the learned potential's, at the chemical potentials given, which are in the middle of any range that is left free, and against the pure element for any added atoms. That with no reservoir has each cell at the potentials that favour it least, of those that the two crystals allow. A relaxation has settled once its forces are under 0.12 eV/Å and the next step promises under 0.03 eV, or once they are under 0.35 eV/Å and two steps have gained under 0.03 eV.", "check_against_measurements": {"summary": "This method failed its comparison with measurements on such contacts. Against published electron barriers of 13 contacts on GaN and AlN, it was 1.16 eV off (root mean square), though studies of n-type and p-type layers differ by more than that among themselves. Within one study, the difference between two contacts was 1.00 eV off, which is worse than the 0.42 eV of predicting none. AlGaN₂, BN, most compounds and interface energies are unchecked. That comparison came before the search was made to favour stoichiometric faces, and a rerun of most of its cases was still worse than predicting none. The calculated gaps of GaN and AlN are 3.15 and 5.61 eV, against a measured 3.43 (Liu et al., MRS Proceedings) and 6.02 (Physical Review B 82, 075208, 2010). So these values are this method's, and aren't known to be a real contact's.", "properties": {}}, "notes": ["with one cell, the barrier is that of the arrangement found, and another search could give a different one", "every interface is clean and at 0 K; the search lets the outer 3 to 4 Å of each crystal mix, which for a reactive metal can take up most or all of the contact, as that may be only 11 Å thick", "the search is short and can miss the lowest arrangement, and the barriers have no image lowering or band bending", "the k-mesh is shifted to leave out the zone's centre, so states at a band's very edge aren't sampled; a negative barrier means that the Fermi level lies in the band, and its size is rough", "VASP supplied the band edges' small steps from the k-mesh to the true extrema, and the spin–orbit shift", "in choosing the cells, any more or less N than a stoichiometric face has was priced at whichever end of the semiconductor's range of chemical potentials favours it least"], "electron_barrier_eV": 3.25, "hole_barrier_eV": 2.54, "hse06_band_gap_eV": 5.78, "interface_energy_J_per_m2": 4.22, "interface_energy_with_no_reservoir_J_per_m2": 4.64, "values_are": "means over the cells", "cells_without_a_result": 0, "barrier_standard_error_eV": 0.27, "barrier_standard_error_is": "from the 0.27 eV by which such a contact's cells usually scatter", "chemical_potentials_against_the_elements_eV": {"B": -1.32, "N": -1.32, "Ta": -1.3, "Rh": -0.43}, "cells": [{"contact_face": "(100)", "contact_strains_percent": [4.5, 4.5], "area_angstrom2": 32.6, "formula": "B45N45Rh20Ta8", "electron_barrier_eV": 3.25, "hole_barrier_eV": 2.54, "interface_energy_J_per_m2": 4.22, "rough_electron_barriers_at_the_semiconductors_upper_and_lower_faces_from_the_field_in_its_middle_eV": [3.36, 3.13], "k_mesh": [6, 6, 1], "largest_force_eV_per_angstrom": 0.275, "relaxation_settled": true, "thickest_mixed_layer_angstrom": 0.0, "contact_atoms": 28, "contact_atoms_over_3.6_angstrom_from_the_semiconductors": 15, "structure_from_the_learned_potential": {"lattice_angstrom": [[2.555, 5.11, 0.0], [-5.11, 2.555, 0.0], [0.082, 1.696, 29.932]], "species": ["Rh", "Rh", "Rh", "Rh", "Ta", "Ta", "Rh", "Rh", "N", "N", "B", "B", "B", "B", "B", "N", "N", "N", "N", "N", "B", "B", "B", "B", "B", "N", "N", "N", "N", "N", "B", "B", "B", "B", "B", "N", "N", "N", "N", "N", "B", "B", "B", "B", "B", "N", "N", "N", "N", "N", "B", "B", "B", "B", "B", "N", "N", "N", "N", "N", "B", "B", "B", "B", "B", "N", "N", "N", "N", "N", "B", "B", "B", "B", "B", "N", "N", "N", "N", "N", "B", "B", "B", "B", "B", "N", "N", "N", "N", "N", "B", "B", "B", "B", "B", "N", "N", "N", "Rh", "Rh", "Ta", "Ta", "Rh", "Rh", "Rh", "Rh", "Rh", "Rh", "Ta", "Ta", "Rh", "Rh", "Rh", "Rh", "Rh", "Rh", "Ta", "Ta"], "cartesian_positions_angstrom": [[1.189, 4.698, -11.327], [-1.404, 5.983, -11.286], [-2.626, 3.495, -11.164], [-0.04, 2.14, -11.159], [-1.878, 1.392, -9.496], [1.423, 3.122, -9.243], [-4.15, 2.502, -9.088], [-1.345, 4.715, -8.895], [1.301, 5.009, -8.107], [-1.165, 2.701, -8.075], [-2.491, 2.582, -7.261], [0.044, 5.087, -7.207], [2.487, 5.098, -7.177], [-2.64, 5.102, -7.178], [0.038, 2.581, -7.166], [-2.557, 1.283, -6.355], [-2.584, 3.828, -6.326], [0.009, 1.271, -6.319], [-2.54, 6.386, -6.305], [0.016, 3.848, -6.273], [-1.262, 6.39, -5.415], [-3.84, 3.821, -5.398], [-1.281, 1.284, -5.406], [-1.275, 3.84, -5.397], [1.28, 3.836, -5.373], [-1.276, 5.116, -4.518], [-1.284, 2.556, -4.525], [-3.828, 2.55, -4.514], [1.283, 2.552, -4.508], [1.281, 5.12, -4.506], [-0.003, 5.114, -3.596], [-2.553, 2.554, -3.602], [-2.549, 5.109, -3.596], [0.009, 0.001, -3.599], [-0.001, 2.554, -3.604], [0.0, 6.387, -2.71], [-2.555, 3.832, -2.71], [-2.555, 6.387, -2.71], [0.0, 1.278, -2.71], [0.0, 3.832, -2.71], [1.278, 3.832, -1.807], [-1.278, 1.278, -1.807], [-1.278, 3.832, -1.807], [-1.278, 6.387, -1.807], [-3.832, 3.832, -1.807], [1.278, 5.11, -0.903], [-1.278, 2.555, -0.903], [-1.278, 5.11, -0.903], [-3.832, 2.555, -0.903], [-3.832, 5.11, -0.903], [-2.555, 5.11, 0.0], [0.0, 0.0, 0.0], [0.0, 2.555, 0.0], [0.0, 5.11, 0.0], [-2.555, 2.555, 0.0], [-2.555, 6.387, 0.903], [0.0, 1.278, 0.903], [0.0, 3.832, 0.903], [0.0, 6.387, 0.903], [-2.555, 3.832, 0.903], [-1.278, 3.832, 1.807], [-1.278, 6.387, 1.807], [-3.832, 3.832, 1.807], [1.278, 3.832, 1.807], [-1.278, 1.278, 1.807], [-1.278, 5.11, 2.71], [-3.832, 2.555, 2.71], [-3.832, 5.11, 2.71], [1.278, 5.11, 2.71], [-1.278, 2.555, 2.71], [-0.004, 2.556, 3.612], [0.0, 5.11, 3.605], [-2.553, 2.555, 3.612], [-2.55, 5.108, 3.614], [0.001, 0.001, 3.611], [-0.004, 3.836, 4.511], [-2.558, 3.828, 4.523], [-2.561, 6.389, 4.519], [-0.009, 1.278, 4.518], [0.003, 6.382, 4.52], [-1.277, 3.831, 5.399], [-3.845, 3.843, 5.397], [-1.273, 6.376, 5.397], [1.271, 3.837, 5.398], [-1.278, 1.272, 5.436], [-3.837, 2.554, 6.293], [-1.268, 5.089, 6.302], [1.266, 2.577, 6.296], [1.279, 5.113, 6.361], [-1.286, 2.546, 6.351], [-2.558, 5.112, 7.214], [-2.511, 7.59, 7.226], [-2.604, 2.627, 7.219], [-0.013, 5.036, 7.218], [0.008, 2.629, 7.21], [-2.367, 6.345, 8.061], [-2.748, 3.871, 8.056], [0.0, 3.83, 8.18], [-0.279, 6.292, 8.97], [0.276, 1.379, 8.972], [1.57, 4.318, 9.588], [-1.575, 3.362, 9.596], [-2.552, 5.119, 11.307], [-1.28, 1.286, 11.279], [-3.837, 2.563, 11.284], [0.002, 3.843, 11.572], [0.651, 1.841, 13.17], [-0.651, 5.844, 13.172], [2.041, 4.578, 13.195], [-2.048, 3.109, 13.171], [-1.274, 1.296, 15.064], [-2.552, 5.114, 14.982], [-3.823, 2.57, 15.092], [-0.006, 3.844, 14.953], [0.674, 1.981, 16.881], [-0.671, 5.697, 16.885], [1.912, 4.375, 16.844], [-1.94, 3.328, 16.924]]}, "structure_relaxed_in_r2scan": {"lattice_angstrom": [[2.555, 5.11, 0.0], [-5.11, 2.555, 0.0], [0.114, 1.624, 29.854]], "species": ["Rh", "Rh", "Rh", "Rh", "Ta", "Ta", "Rh", "Rh", "N", "N", "B", "B", "B", "B", "B", "N", "N", "N", "N", "N", "B", "B", "B", "B", "B", "N", "N", "N", "N", "N", "B", "B", "B", "B", "B", "N", "N", "N", "N", "N", "B", "B", "B", "B", "B", "N", "N", "N", "N", "N", "B", "B", "B", "B", "B", "N", "N", "N", "N", "N", "B", "B", "B", "B", "B", "N", "N", "N", "N", "N", "B", "B", "B", "B", "B", "N", "N", "N", "N", "N", "B", "B", "B", "B", "B", "N", "N", "N", "N", "N", "B", "B", "B", "B", "B", "N", "N", "N", "Rh", "Rh", "Ta", "Ta", "Rh", "Rh", "Rh", "Rh", "Rh", "Rh", "Ta", "Ta", "Rh", "Rh", "Rh", "Rh", "Rh", "Rh", "Ta", "Ta"], "cartesian_positions_angstrom": [[1.148, 4.76, -11.361], [-1.436, 6.029, -11.265], [-2.681, 3.556, -11.128], [-0.064, 2.236, -11.184], [-1.858, 1.434, -9.518], [1.525, 3.121, -9.344], [-4.138, 2.527, -9.089], [-1.314, 4.689, -8.897], [1.304, 5.005, -8.152], [-1.161, 2.688, -8.07], [-2.522, 2.591, -7.273], [0.041, 5.086, -7.215], [2.492, 5.094, -7.187], [-2.686, 5.111, -7.194], [0.04, 2.572, -7.164], [-2.557, 1.281, -6.357], [-2.592, 3.839, -6.334], [0.01, 1.268, -6.32], [-2.552, 6.383, -6.306], [0.017, 3.841, -6.281], [-1.272, 6.38, -5.431], [-3.839, 3.815, -5.41], [-1.284, 1.286, -5.42], [-1.286, 3.837, -5.42], [1.277, 3.838, -5.383], [-1.28, 5.108, -4.521], [-1.28, 2.56, -4.519], [-3.832, 2.545, -4.515], [1.28, 2.548, -4.51], [1.282, 5.118, -4.506], [-0.004, 5.112, -3.611], [-2.555, 2.553, -3.612], [-2.555, 5.109, -3.609], [0.003, 0.002, -3.605], [0.001, 2.553, -3.61], [0.0, 6.387, -2.71], [-2.555, 3.832, -2.71], [-2.555, 6.387, -2.71], [0.0, 1.278, -2.71], [0.0, 3.832, -2.71], [1.278, 3.832, -1.807], [-1.278, 1.278, -1.807], [-1.278, 3.832, -1.807], [-1.278, 6.387, -1.807], [-3.832, 3.832, -1.807], [1.278, 5.11, -0.903], [-1.278, 2.555, -0.903], [-1.278, 5.11, -0.903], [-3.832, 2.555, -0.903], [-3.832, 5.11, -0.903], [-2.555, 5.11, 0.0], [0.0, 0.0, 0.0], [0.0, 2.555, 0.0], [0.0, 5.11, 0.0], [-2.555, 2.555, 0.0], [-2.555, 6.387, 0.903], [0.0, 1.278, 0.903], [0.0, 3.832, 0.903], [0.0, 6.387, 0.903], [-2.555, 3.832, 0.903], [-1.278, 3.832, 1.807], [-1.278, 6.387, 1.807], [-3.832, 3.832, 1.807], [1.278, 3.832, 1.807], [-1.278, 1.278, 1.807], [-1.278, 5.11, 2.71], [-3.832, 2.555, 2.71], [-3.832, 5.11, 2.71], [1.278, 5.11, 2.71], [-1.278, 2.555, 2.71], [-0.001, 2.556, 3.613], [0.001, 5.107, 3.613], [-2.554, 2.551, 3.614], [-2.555, 5.108, 3.612], [-0.001, 0.003, 3.615], [0.0, 3.832, 4.512], [-2.552, 3.829, 4.511], [-2.553, 6.388, 4.512], [-0.004, 1.281, 4.524], [0.008, 6.383, 4.522], [-1.277, 3.825, 5.408], [-3.831, 3.842, 5.407], [-1.273, 6.377, 5.41], [1.279, 3.839, 5.405], [-1.276, 1.276, 5.447], [-3.83, 2.557, 6.292], [-1.266, 5.08, 6.301], [1.265, 2.583, 6.298], [1.289, 5.112, 6.354], [-1.288, 2.55, 6.353], [-2.556, 5.111, 7.207], [-2.497, 7.613, 7.232], [-2.609, 2.606, 7.234], [-0.005, 5.038, 7.21], [0.006, 2.628, 7.208], [-2.352, 6.345, 8.051], [-2.758, 3.876, 8.05], [0.0, 3.83, 8.203], [-0.305, 6.263, 8.973], [0.302, 1.407, 8.973], [1.623, 4.301, 9.604], [-1.623, 3.37, 9.606], [-2.561, 5.114, 11.311], [-1.281, 1.278, 11.222], [-3.839, 2.559, 11.254], [-0.001, 3.84, 11.54], [0.638, 1.85, 13.118], [-0.641, 5.828, 13.121], [2.03, 4.608, 13.174], [-2.038, 3.063, 13.152], [-1.278, 1.299, 15.054], [-2.562, 5.111, 14.912], [-3.822, 2.559, 15.029], [-0.009, 3.831, 14.914], [0.696, 1.944, 16.847], [-0.702, 5.695, 16.83], [1.947, 4.337, 16.781], [-1.953, 3.346, 16.848]]}}], "notes_on_the_results": {"notes": ["the search could add or remove atoms at the chemical potentials given, as if from a reservoir, and the interface energy includes what that gained; had the two crystals been their only source, with pure elements left over, the same cells would give 4.64 J/m², or less if those elements reacted in turn"]}, "run_times": ["structure search with the learned potential PET-MAD, 3 runs (96 to 138 atoms): 892 to 1,147 s each on 16 vCPUs (AMD EPYC).", "r²SCAN relaxation in our DFT code (118 atoms): 148 s on 16 vCPUs (AMD EPYC).", "r²SCAN single point in our DFT code (118 atoms): 265 s on 16 vCPUs (AMD EPYC)."]}